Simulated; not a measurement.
{"property": "core-level binding energies and their shifts (XPS)", "surface": "bare Si(100), with buckled dimers (p(2×2))", "species": "CH2 (methylene), adsorbed whole. Its C is bonded to 2 Si of the surface.", "structure_from": "r²SCAN+rVV10 in our DFT code relaxed it, after a search with a learned potential. It's the lowest structure found in which the adsorbate stays whole, and its reactions, which may lead lower, weren't searched for. In that functional it lies at -4.82 eV from the clean slab and the free adsorbate.", "series": ["Core levels after adsorption of CHx on bare Si(100), with buckled dimers (p(2×2)), changing the number of H", "Core levels after adsorption of CH2 on Si(100), changing how the surface is ended"], "slab": "The slab was cut from the bulk crystal, with 7 atomic layers and an H-capped back. The lowest 2 layers and their H are held. Here its cell has 56 Si, 18 H and C in all, on 1.18 nm², which makes 0.85 of the added species per nm². The p(2×2) buckling stands in for the real face's closely related c(4×2).", "definition": "A binding energy is the energy that takes one electron out of that atom's core shell, with the other electrons relaxed and the nuclei held, as in the main line of an X-ray photoelectron spectrum (XPS). It counts from the clean face's vacuum level, with the substrate's own lines held where they are on the clean face, as spectra are aligned in practice. A measured spectrum counts from the sample's Fermi level, and so lies several eV lower, so it's the distances between the lines here, the substrate's included, that compare with one. A shift is this line less the other, so that a positive one is a higher binding energy. Its initial-state part is the change in the depth of the shell's Kohn–Sham level without a hole, and its final-state part is the rest, which is negative where the hole is better screened. Satellites, multiplets and vibrations are left out.", "method": "Plane-wave PAW DFT in VASP 6.6.1, in r²SCAN, HSE06 and PBEsol, all on that one structure, with a cutoff of 450 eV, real-space projectors, Gaussian smearing of 0.05 eV, a shifted 2×2 mesh, and the Coulomb kernel cut off across the vacuum. The PAW files are Si_GW, H and C. Each energy is the difference of two self-consistent total energies, with and without the hole (ΔSCF). The hole is spherical and has no spin, and the rest of the core is frozen. The runs have no spin. The electron leaves the slab. Our own classical correction turns the thin slab, with a hole in every cell, into a thick solid with one hole. It treats the hole as a charge in a layered dielectric (after Komsa and Pasquarello, Phys. Rev. Lett. 110, 095505, 2013), whose permittivity is the slab's own answer to a field in r²SCAN. With a hole the bands' fillings are held, with few or no empty bands, so VASP's warnings of too few bands and of their order are expected. The energy is minimised until a step gains under 3 meV, or for at most 16 steps (twice, if those still gain over 30), in PBEsol from the ground state's orbitals, and then in each other functional from the last one's. That aims at the state which grows out of the ground state, though where the hole pulls an empty level down, electrons can drift into it. HSE06 took one point of that mesh, plus r²SCAN's change from there to the whole mesh. Charges are Bader's, from critic2, and count the hole's own. They're only a rough guide to a shift, since a hole makes its atom's basin swell, and the border between two atoms of one element moves easily. So a species' gain of Bader electrons overstates what the hole draws from the slab, most of all where its atom is bonded to the surface. A bond here is a distance within about 0.4 Å of the sum of two covalent radii.", "scale": "The calculation gives only differences, so each functional is made to match one measured line of each element, which no shift depends on: C 1s at 290.84 eV in CH4 gas (as given by Wang and Chong, 2025); Si 2p3/2 at 107.1 eV in SiH4 gas (our estimate from the 107.3 eV that Ozaki et al., 2016 give for Si 2p, which we take for the doublet's centre).", "known_errors": "Our lab check was on bare and ended faces of Si, Ge, diamond and SiC, small organic molecules on Si and Ge, and bare III–V faces. r²SCAN missed 31 measured shifts between two lines of one element in one sample by 0.12 eV on average, or 25% of their mean size (HSE06 by 0.12 eV and PBEsol by 0.14 eV), and by 0.6 at most, and had the right sign in 24 of the 25 of 0.2 eV or more. It missed 6 distances between lines of unlike elements by 0.17 eV on average, or 0.06% (HSE06 by 0.16 eV and PBEsol by 0.24 eV), and by 0.3 at most. In a change of those from one species or surface to another it missed by 0.23 eV, or 25% of the changes' mean size. That met our own marks. On the molecules by which we chose the PAW files, r²SCAN's shifts differed on average from those of all-electron PySCF, whose whole core relaxes, by 0.05 eV for C (1%; 10 molecules; 0.03 eV in the final-state part alone) and 0.18 eV for Si (7%; 6 molecules; 0.11 eV in the final-state part alone). In tests on a few insulators and semiconductors, a line moved by 0.03 eV on average and 0.16 at most with the holes twice as far apart, at the same coverage (21 holes, in PBEsol); by 0.03 eV on average and 0.10 at most with a thicker slab (9 holes, in PBEsol); by 0.01 eV on average and 0.08 at most with a finer k-mesh (15 holes, in PBEsol); by 0.03 eV on average and 0.13 at most with a cutoff of 600 eV and exact projectors (9 holes, in r²SCAN). No shift of a surface species from a free molecule was checked against measurements, and such a one also has the error of the face's vacuum level. The lines are for this coverage, and include the field of the species in the other cells. In three PBEsol tests outside metals, a quarter of the coverage moved a line by 0.14 to 0.37 eV, or 14 to 27% of the species' change to the vacuum level. A line also depends on its structure: bonds 0.02 Å shorter moved one molecule's Hf 4f by 0.22 eV.", "substrate": {"about": "Its own lines are of a hole on one atom near the clean slab's middle, which is only 4 Å under its outermost atoms, moved by their initial-state shifts to the mean of that element's atoms there.", "binding_energy_eV": {"Si 2p3/2": {"r²SCAN": 104.24, "HSE06": 104.29, "PBEsol": 104.34}}, "standard_deviation_of_those_atoms'_levels_in_r²SCAN_eV": {"Si": 0.17}, "electronic_permittivity_in_the_slab's_middle_in_r²SCAN": 12.8, "change_of_the_vacuum_level_from_the_clean_face's_in_r²SCAN_eV": -0.29}, "lines": [{"line": "C 1s", "atom": "C1", "which_is": "C in CH2, bonded to 2 H, and to 2 Si of the surface", "atoms_like_it_with_itself": 1, "bond_lengths_ang": {"H": [1.09, 1.09], "surface Si": [1.9, 1.91]}, "height_over_the_clean_face's_outermost_heavy_atom_ang": 1.1, "binding_energy_eV": {"r²SCAN": 288.6, "HSE06": 288.6, "PBEsol": 288.65}, "shifts": [{"from": "free CH4's C bonded to 4 H", "eV": {"r²SCAN": -2.24, "HSE06": -2.24, "PBEsol": -2.19}, "initial-state_part_in_r²SCAN_eV": 1.55, "final-state_part_in_r²SCAN_eV": -3.79}], "in_r²SCAN": {"bader_charge_without_and_with_the_hole_e": [-1.43, -1.69], "species'_gain_of_bader_electrons_with_the_hole": 0.42, "correction_for_the_hole's_images_already_included_eV": 2.44}}, {"line": "Si 2p3/2", "atom": "Si2", "which_is": "surface Si bonded to 3 Si, and to C of the species", "atoms_like_it_with_itself": 2, "bond_lengths_ang": {"Si": [2.34, 2.34, 2.36], "species C": [1.91]}, "height_over_the_clean_face's_outermost_heavy_atom_ang": -0.4, "binding_energy_eV": {"r²SCAN": 104.08, "HSE06": 104.1, "PBEsol": 104.2}, "shifts": [{"from": "the substrate's own line", "eV": {"r²SCAN": -0.17, "HSE06": -0.19, "PBEsol": -0.14}, "initial-state_part_in_r²SCAN_eV": -0.19, "final-state_part_in_r²SCAN_eV": 0.02}], "in_r²SCAN": {"bader_charge_without_and_with_the_hole_e": [0.46, -0.66], "range_of_the_like_atoms'_initial-state_shifts_from_this_one_eV": [0.0, 0.22], "correction_for_the_hole's_images_already_included_eV": 2.25}}], "agreement_of_the_functionals": {"shifts_whose_sign_they_agree_on": 2, "shifts_whose_sign_they_disagree_on": 0, "their_mean_span": "0.05 eV, or 4% of the shifts' mean size"}, "clean_face's_top_atoms'_binding_energies_in_r²SCAN_eV": ["Si bonded to 3 Si, 0.0 Å deep: 103.74", "Si bonded to 4 Si, 1.5 Å deep: 104.27", "Si bonded to 3 Si, 0.7 Å deep: 104.46"], "structure": {"about": "In Å, with z along the outward normal. The atoms with lines are numbered, and the rest of the species and the slab's nearest atoms follow.", "cell_ang": [[10.872, 0.0, 0.0], [0.0, 10.872, 0.0], [0.0, 0.0, 21.0]], "atoms": ["C1 0.00 0.00 0.00", "Si2 0.85 -0.85 -1.49", "H 0.63 0.64 0.61", "H -0.64 -0.63 0.61", "Si -0.82 0.82 -1.50", "Si 2.66 0.21 -2.52", "Si -0.21 -2.66 -2.52", "Si -1.40 -1.35 -4.07", "Si 1.35 1.40 -4.07"]}, "run_times": ["the ground state of a slab in VASP, in PBEsol and then r²SCAN, with its answer to a field (75 atoms): 382 s on 16 vCPUs (AMD EPYC).", "the ground state of a slab in VASP, in PBEsol and then r²SCAN and then HSE06 (75 atoms): 509 s on 16 vCPUs (AMD EPYC).", "a core hole of a slab in VASP, in PBEsol and then r²SCAN, 2 runs (75 atoms): 169 to 186 s each on 16 vCPUs (AMD EPYC, Intel Xeon).", "a core hole of a slab in VASP, in PBEsol and then r²SCAN and then HSE06, 2 runs (75 atoms): 257 to 308 s each on 16 vCPUs (AMD EPYC)."]}